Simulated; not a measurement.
{"formula": "Ga2Sn2S5", "space_group": "Pna2_1", "property": "the gap in a hybrid made for molecules, with unscreened exchange at long range", "method": {"name": "a long-range corrected hybrid, starting from the crystal as relaxed in r²SCAN", "program": "dft", "settings": {"hybrid": "CAM-B3LYP"}, "run_in": "CAM-B3LYP", "as_run": ["The DFT code calculated the crystal as relaxed in r²SCAN, with no atom moved, in CAM-B3LYP, which has 19% exact exchange at short range and 65% at long range, with parameters fitted to molecules."], "in_general": "CAM-B3LYP (Yanai et al., 2004) and LC-ωPBE (Vydrov and Scuseria, 2006) lack a crystal's screening. Spin–orbit coupling and zero-point motion are left out. Allowing for those, in our tests CAM-B3LYP's gaps were 1 to 3 eV too wide in semiconductors and main-group oxides, and LC-ωPBE's 4 to 5, reaching 5 and 7 with partly filled d shells. CAM-B3LYP was within about 1 eV in alkali halides and alkaline-earth fluorides. The DFT code gives the levels and the moments. Our own scripts find the band edges, taking levels between the k-mesh's points from a like hybrid of shorter range."}, "notes": ["The DFT code calculated the crystal as relaxed in r²SCAN, with no atom moved, in CAM-B3LYP, which has 19% exact exchange at short range and 65% at long range, with parameters fitted to molecules."], "values": {"band_gap_by_CAM-B3LYP_in_eV": 4.9}, "structure": {"cell": {"a": 12.554, "b": 6.328, "c": 10.973}, "sites": [["Ga", "4a", 0.1815, 0.1546, 0], ["Ga", "4a", 0.2307, 0.6471, 0.1663], ["Sn", "4a", 0.0215, 0.4469, 0.5256], ["Sn", "4a", 0.0377, 0.0496, 0.297], ["S", "4a", 0.0059, 0.1438, 0.0588], ["S", "4a", 0.0597, 0.6469, 0.2416], ["S", "4a", 0.1736, 0.9802, 0.8157], ["S", "4a", 0.2131, 0.4904, 0.6424], ["S", "4a", 0.228, 0.4956, 0.9799]], "relaxed_in": "r²SCAN", "starting_structure": "a measured one from the Crystallography Open Database"}, "notes_on_the_results": {"notes": ["Band gap (CAM-B3LYP): 4.90 eV, indirect, from a point near k = (0, 0.16, 0) to a point near k = (0.36, 0.32, 0.02). At their nearest, the two edges' k-points lie 0.24 Å⁻¹ apart. The least direct gap is 4.99 eV, at a point near k = (0, 0.27, 0). r²SCAN's own gap is 1.98 eV, and its least direct gap is 2.06 eV. Here k is in the reciprocal axes of the conventional cell."]}, "run_times": {"this_calculation": ["CAM-B3LYP single point (36 atoms, 8 k-points): 2.4 min on 32 vCPUs (AMD EPYC).", "The DFT code, double-range-separated hybrid single point with band energies (36 atoms, 8 k-points, bands at 7 k-points): 5.6 min on 32 vCPUs (AMD EPYC).", "Together these used 4.3 vCPU-hours."]}}